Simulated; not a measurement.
{"material": "ZrB₁₂ on BP(110)", "family": "metallic compounds on III–V and II–VI semiconductors", "design": {"semiconductor": "BP", "face": "(110)", "contact": "ZrB12"}, "name": "ZrB₁₂ on BP(110)", "semiconductor": "BP", "semiconductor_face": "(110)", "contact": "ZrB12", "contact_structure": "relaxed from COD 8100741", "contact_space_group": "Fm-3m", "spin": "none, so any magnetic order is left out", "terminating_element": null, "segregated_element": null, "method": "Periodic cells of alternating semiconductor and contact, each with two interfaces and its own orientation of the contact, which takes the strain. The learned potential PET-MAD chose each cell's endings and arrangement. Our DFT code then relaxed all but the semiconductor's middle in r²SCAN (PAW, 480 eV). A barrier joins r²SCAN's Fermi level to the bulk's HSE06 band edges through the electrostatic potential in that middle, with spin–orbit coupling in the valence edge. It and the interface energy are means of the cell's two interfaces. The interface energy is against the bulk semiconductor and the strained contact, whose strain energy is the learned potential's, at the chemical potentials given, and against the pure element for any added atoms. A relaxation has settled once its forces are under 0.12 eV/Å and the next step promises under 0.03 eV, or once they are under 0.35 eV/Å and two steps have gained under 0.03 eV.", "check_against_measurements": {"summary": "This method failed its comparison with measurements on such contacts. Against 47 published barriers of cleanly laid contacts on III–V crystals, nearly all pure metals and two on an antimony-covered face, it was 0.30 eV off (root mean square), and 0.19 eV too low on average. The difference between two contacts on one crystal was 0.22 eV off, which is worse than the 0.17 eV of predicting none, though the difference between two semiconductors under one metal did beat that. These compounds, the ordered alloys and interface energies are unchecked. So these values are this method's, and aren't known to be a real contact's.", "properties": {}}, "notes": ["with one cell, the barrier is that of the arrangement found, and another search could give a different one", "every interface is clean and at 0 K; the search lets the outer 3 to 4 Å of each crystal mix, which for a reactive metal can take up most or all of the contact, as that may be only 11 Å thick", "the search is short and can miss the lowest arrangement, and the barriers have no image lowering or band bending", "the k-mesh is shifted to leave out the zone's centre, so states at a band's very edge aren't sampled; a negative barrier means that the Fermi level lies in the band, and its size is rough", "VASP supplied the band edges' small steps from the k-mesh to the true extrema, and the spin–orbit shift"], "electron_barrier_eV": 1.15, "hole_barrier_eV": 0.8, "hse06_band_gap_eV": 1.95, "interface_energy_J_per_m2": 1.84, "values_are": "means over the cells", "cells_without_a_result": 0, "barrier_standard_error_eV": 0.3, "barrier_standard_error_is": "from the difference between a cell's two interfaces", "chemical_potentials_against_the_elements_eV": {"B": -0.12, "P": -0.85, "Zr": -1.48}, "cells": [{"contact_face": "(110)", "contact_strains_percent": [6.2, 6.2], "area_angstrom2": 43.6, "formula": "B98P35Zr6", "electron_barrier_eV": 1.15, "hole_barrier_eV": 0.8, "interface_energy_J_per_m2": 1.84, "rough_electron_barriers_at_the_semiconductors_upper_and_lower_faces_from_the_field_in_its_middle_eV": [0.85, 1.45], "k_mesh": [6, 4, 1], "largest_force_eV_per_angstrom": 0.124, "relaxation_settled": true, "thickest_mixed_layer_angstrom": 0.0, "contact_atoms": 68, "contact_atoms_over_3.6_angstrom_from_the_semiconductors": 42, "structure_from_the_learned_potential": {"lattice_angstrom": [[3.205, 4.532, 0.0], [-6.409, 4.532, 0.0], [-0.015, 1.999, 32.444]], "species": ["Zr", "B", "B", "B", "B", "B", "B", "B", "B", "B", "B", "B", "B", "B", "B", "Zr", "B", "B", "P", "B", "P", "B", "P", "P", "P", "B", "B", "B", "P", "B", "P", "B", "P", "B", "P", "B", "P", "B", "P", "B", "P", "B", "P", "B", "P", "B", "P", "B", "P", "B", "P", "B", "P", "B", "P", "B", "P", "B", "P", "B", "P", "B", "P", "B", "P", "B", "P", "B", "P", "B", "P", "B", "P", "B", "P", "P", "B", "B", "B", "P", "P", "B", "P", "P", "B", "P", "B", "B", "Zr", "B", "B", "B", "B", "B", "B", "B", "B", "B", "B", "B", "B", "B", "Zr", "B", "B", "B", "B", "B", "B", "B", "B", "B", "B", "B", "Zr", "B", "B", "B", "B", "B", "B", "B", "B", "B", "B", "B", "B", "Zr", "B", "B", "B", "B", "B", "B", "B", "B", "B", "B", "B"], "cartesian_positions_angstrom": [[-0.256, 2.345, -12.419], [-2.055, 5.922, -12.329], [-1.028, 7.413, -12.324], [-2.615, 2.855, -11.422], [-1.477, 4.404, -11.343], [1.751, 4.504, -11.197], [-4.675, 4.3, -11.19], [-3.587, 5.795, -11.184], [1.01, 6.002, -10.458], [0.034, 4.495, -10.436], [-3.017, 4.274, -10.438], [1.081, 1.52, -10.324], [-3.006, 8.716, -10.248], [-0.554, 1.214, -10.207], [-3.912, 7.169, -10.172], [-1.448, 6.588, -9.992], [-1.508, 2.181, -8.818], [1.565, 2.335, -8.752], [0.004, 3.471, -8.76], [-3.432, 7.984, -8.7], [-3.005, 3.496, -8.704], [-3.204, 8.962, -7.268], [-1.601, 5.755, -7.263], [-4.825, 5.631, -7.251], [1.633, 5.627, -7.209], [-0.024, 4.582, -7.179], [-3.166, 4.587, -7.15], [-1.596, 6.821, -5.617], [-3.195, 3.409, -5.596], [1.596, 2.248, -5.626], [-3.207, 7.921, -5.618], [-1.591, 2.264, -5.613], [-0.0, 3.408, -5.608], [-3.205, 4.532, -4.006], [-1.602, 5.665, -4.006], [0.0, 0.0, -4.006], [-4.807, 5.665, -4.006], [0.0, 4.532, -4.006], [-1.602, 1.133, -4.006], [-1.602, 6.798, -2.403], [-3.205, 3.399, -2.403], [1.602, 2.266, -2.403], [-3.205, 7.931, -2.403], [-1.602, 2.266, -2.403], [0.0, 3.399, -2.403], [-3.205, 4.532, -0.801], [-1.602, 5.665, -0.801], [0.0, 0.0, -0.801], [-4.807, 5.665, -0.801], [0.0, 4.532, -0.801], [-1.602, 1.133, -0.801], [-1.602, 6.798, 0.801], [-3.205, 3.399, 0.801], [1.602, 2.266, 0.801], [-3.205, 7.931, 0.801], [-1.602, 2.266, 0.801], [0.0, 3.399, 0.801], [-3.205, 4.532, 2.403], [-1.602, 5.665, 2.403], [0.0, 0.0, 2.403], [-4.807, 5.665, 2.403], [0.0, 4.532, 2.403], [-1.602, 1.133, 2.403], [-1.602, 6.798, 4.006], [-3.205, 3.399, 4.006], [1.602, 2.266, 4.006], [-3.205, 7.931, 4.006], [-1.602, 2.266, 4.006], [0.0, 3.399, 4.006], [-3.197, 4.526, 5.642], [-1.598, 5.674, 5.616], [-0.008, -0.006, 5.633], [-4.805, 5.646, 5.619], [-0.002, 4.542, 5.549], [-1.609, 1.136, 5.618], [0.008, 3.375, 7.114], [-1.599, 6.84, 7.206], [1.592, 2.268, 7.196], [-1.604, 2.286, 7.23], [-3.217, 7.908, 7.251], [-3.212, 3.417, 7.304], [0.004, 4.672, 8.424], [-1.583, 5.646, 8.785], [-1.55, 1.12, 8.861], [-3.24, 4.629, 8.864], [-4.9, 5.696, 8.866], [-3.202, 8.918, 8.912], [-4.068, 4.461, 10.441], [0.116, 4.106, 10.575], [-2.132, 7.868, 10.488], [-1.453, 6.218, 10.663], [-3.826, 8.05, 10.695], [-4.834, 6.531, 10.685], [-1.556, 1.789, 10.746], [-2.479, 4.742, 10.822], [-3.043, 6.589, 11.498], [0.071, 6.292, 11.622], [-1.995, 3.289, 11.61], [0.047, 1.884, 11.653], [2.15, 4.89, 11.727], [0.536, 4.913, 12.764], [-0.531, 3.374, 12.775], [-5.092, 4.33, 12.785], [-3.155, 6.511, 13.25], [0.077, 1.835, 13.446], [-2.236, 3.452, 13.395], [2.188, 4.894, 13.488], [-0.064, 6.496, 13.409], [-3.72, 7.952, 14.25], [-4.761, 6.411, 14.215], [-2.758, 4.946, 14.14], [-1.603, 6.477, 14.209], [-1.584, 1.929, 14.246], [-2.115, 7.975, 15.174], [0.265, 4.003, 15.198], [-4.271, 4.92, 15.173], [-1.561, 1.897, 15.928], [-1.544, 6.454, 15.998], [-3.728, 7.964, 16.024], [-2.603, 4.913, 15.941], [-4.8, 6.448, 16.003], [-2.075, 3.444, 16.734], [0.018, 6.444, 16.781], [2.182, 4.908, 16.832], [0.052, 1.899, 16.813], [-3.185, 6.432, 16.849], [-0.491, 3.431, 17.646], [-4.993, 4.321, 17.666], [0.557, 4.906, 17.647], [-3.194, 6.453, 18.526], [0.044, 1.918, 18.602], [-2.106, 3.411, 18.52], [2.134, 4.916, 18.636], [0.055, 6.397, 18.566], [-3.756, 7.961, 19.414], [-4.823, 6.46, 19.419], [-2.623, 4.887, 19.283], [-1.524, 6.389, 19.319], [-1.545, 1.937, 19.502]]}, "structure_relaxed_in_r2scan": {"lattice_angstrom": [[3.205, 4.532, 0.0], [-6.409, 4.532, 0.0], [-0.017, 1.909, 32.416]], "species": ["Zr", "B", "B", "B", "B", "B", "B", "B", "B", "B", "B", "B", "B", "B", "B", "Zr", "B", "B", "P", "B", "P", "B", "P", "P", "P", "B", "B", "B", "P", "B", "P", "B", "P", "B", "P", "B", "P", "B", "P", "B", "P", "B", "P", "B", "P", "B", "P", "B", "P", "B", "P", "B", "P", "B", "P", "B", "P", "B", "P", "B", "P", "B", "P", "B", "P", "B", "P", "B", "P", "B", "P", "B", "P", "B", "P", "P", "B", "B", "B", "P", "P", "B", "P", "P", "B", "P", "B", "B", "Zr", "B", "B", "B", "B", "B", "B", "B", "B", "B", "B", "B", "B", "B", "Zr", "B", "B", "B", "B", "B", "B", "B", "B", "B", "B", "B", "Zr", "B", "B", "B", "B", "B", "B", "B", "B", "B", "B", "B", "B", "Zr", "B", "B", "B", "B", "B", "B", "B", "B", "B", "B", "B"], "cartesian_positions_angstrom": [[-0.065, 2.41, -12.438], [-1.987, 5.919, -12.341], [-0.943, 7.428, -12.343], [-2.552, 2.864, -11.407], [-1.427, 4.402, -11.35], [1.796, 4.426, -11.157], [-4.631, 4.354, -11.218], [-3.568, 5.818, -11.203], [1.025, 5.978, -10.436], [0.065, 4.487, -10.42], [-2.957, 4.313, -10.445], [1.099, 1.444, -10.284], [-2.94, 8.746, -10.256], [-0.541, 1.243, -10.22], [-3.935, 7.226, -10.228], [-1.401, 6.566, -10.0], [-1.495, 2.207, -8.79], [1.595, 2.334, -8.756], [0.023, 3.464, -8.748], [-3.457, 7.987, -8.696], [-2.977, 3.506, -8.716], [-3.209, 8.963, -7.281], [-1.622, 5.748, -7.245], [-4.814, 5.621, -7.239], [1.625, 5.631, -7.192], [-0.025, 4.578, -7.175], [-3.165, 4.57, -7.139], [-1.594, 6.818, -5.608], [-3.196, 3.401, -5.585], [1.592, 2.252, -5.624], [-3.207, 7.918, -5.614], [-1.59, 2.263, -5.604], [-0.001, 3.408, -5.601], [-3.205, 4.532, -4.006], [-1.602, 5.665, -4.006], [0.0, 0.0, -4.006], [-4.807, 5.665, -4.006], [0.0, 4.532, -4.006], [-1.602, 1.133, -4.006], [-1.602, 6.798, -2.403], [-3.205, 3.399, -2.403], [1.602, 2.266, -2.403], [-3.205, 7.931, -2.403], [-1.602, 2.266, -2.403], [0.0, 3.399, -2.403], [-3.205, 4.532, -0.801], [-1.602, 5.665, -0.801], [0.0, 0.0, -0.801], [-4.807, 5.665, -0.801], [0.0, 4.532, -0.801], [-1.602, 1.133, -0.801], [-1.602, 6.798, 0.801], [-3.205, 3.399, 0.801], [1.602, 2.266, 0.801], [-3.205, 7.931, 0.801], [-1.602, 2.266, 0.801], [0.0, 3.399, 0.801], [-3.205, 4.532, 2.403], [-1.602, 5.665, 2.403], [0.0, 0.0, 2.403], [-4.807, 5.665, 2.403], [0.0, 4.532, 2.403], [-1.602, 1.133, 2.403], [-1.602, 6.798, 4.006], [-3.205, 3.399, 4.006], [1.602, 2.266, 4.006], [-3.205, 7.931, 4.006], [-1.602, 2.266, 4.006], [0.0, 3.399, 4.006], [-3.191, 4.529, 5.641], [-1.59, 5.674, 5.614], [-0.014, -0.0, 5.622], [-4.806, 5.647, 5.622], [0.005, 4.532, 5.558], [-1.605, 1.138, 5.608], [0.014, 3.4, 7.121], [-1.615, 6.85, 7.196], [1.59, 2.266, 7.203], [-1.583, 2.285, 7.217], [-3.219, 7.916, 7.226], [-3.202, 3.405, 7.283], [-0.012, 4.673, 8.47], [-1.559, 5.674, 8.735], [-1.543, 1.116, 8.823], [-3.19, 4.598, 8.859], [-4.877, 5.641, 8.847], [-3.218, 8.912, 8.895], [-4.02, 4.494, 10.446], [0.292, 3.894, 10.522], [-2.016, 7.768, 10.506], [-1.361, 6.136, 10.664], [-3.695, 7.938, 10.679], [-4.753, 6.378, 10.709], [-1.451, 1.719, 10.726], [-2.397, 4.669, 10.808], [-2.985, 6.407, 11.465], [0.172, 6.188, 11.602], [-1.886, 3.209, 11.603], [0.127, 1.76, 11.656], [2.244, 4.805, 11.702], [0.642, 4.813, 12.739], [-0.424, 3.3, 12.738], [-4.834, 4.301, 12.822], [-3.1, 6.369, 13.219], [0.155, 1.777, 13.481], [-2.091, 3.346, 13.417], [2.298, 4.79, 13.48], [0.042, 6.414, 13.384], [-3.571, 7.849, 14.222], [-4.667, 6.323, 14.199], [-2.633, 4.855, 14.146], [-1.529, 6.413, 14.163], [-1.515, 1.799, 14.271], [-2.016, 7.882, 15.183], [0.175, 3.981, 15.124], [-4.16, 4.846, 15.176], [-1.468, 1.809, 15.91], [-1.458, 6.347, 15.959], [-3.641, 7.878, 16.008], [-2.512, 4.834, 15.943], [-4.704, 6.391, 15.985], [-2.014, 3.348, 16.743], [0.113, 6.375, 16.756], [2.294, 4.828, 16.828], [0.145, 1.817, 16.792], [-3.078, 6.343, 16.843], [-0.418, 3.352, 17.601], [-4.566, 4.015, 17.659], [0.643, 4.844, 17.592], [-3.118, 6.322, 18.479], [0.086, 1.854, 18.576], [-1.978, 3.312, 18.533], [2.179, 4.834, 18.617], [0.137, 6.34, 18.537], [-3.686, 7.868, 19.366], [-4.764, 6.366, 19.367], [-2.514, 4.792, 19.27], [-1.444, 6.318, 19.277], [-1.481, 1.818, 19.509]]}}], "notes_on_the_results": {"notes": ["the chemical potentials given are in the middle of the range that the two crystals allow; the search could add or remove atoms at those, as if from a reservoir, and the interface energy includes what that gained; had the two crystals been their only source, with pure elements left over, the same cells would give about 2.0 J/m², or less if those elements reacted in turn"]}, "run_times": ["structure search with the learned potential PET-MAD (139 atoms): 739 s on 16 vCPUs (AMD EPYC).", "r²SCAN relaxation in our DFT code (139 atoms): 126 s on 16 vCPUs (AMD EPYC).", "r²SCAN single point in our DFT code (139 atoms): 220 s on 16 vCPUs (AMD EPYC)."]}